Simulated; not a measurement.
{"title": "HCl turning OH into H₂O, with H₂O as the proton's relay, on hydroxylated monoclinic HfO₂(-111), with 2.3 terminal OH, 2.3 bridging OH and 2.3 H₂O per nm²", "sort": "an anion's removal by an acid", "process": "chemical etching, by neutral molecules or atoms in a vacuum, with no ions, light or solvent", "equation": "*Hf + *OH + HCl(g) + H₂O(g) → *Hf–Cl + H₂O(g) + H₂O(g)", "notation": "A star marks an atom that is bound to the rest of the solid, a dot a dangling bond, and (g) one molecule or atom in the gas.", "surface": "hydroxylated monoclinic HfO₂(-111), with 2.3 terminal OH, 2.3 bridging OH and 2.3 H₂O per nm².", "molecules": ["HCl, hydrogen chloride", "H₂O, water"], "series": [{"series": "A molecule parts over two of the surface's atoms (the proton's relay: H₂O; the surface: hydroxylated monoclinic HfO₂(-111), with 2.3 terminal OH, 2.3 bridging OH and 2.3 H₂O per nm²; the atoms to which its halves are drawn: Hf and OH)", "what_changes": "the etchant", "here": "HCl"}, {"series": "A molecule parts over two of the surface's atoms (the etchant: HCl; the surface: hydroxylated monoclinic HfO₂(-111), with 2.3 terminal OH, 2.3 bridging OH and 2.3 H₂O per nm²; the atoms to which its halves are drawn: Hf and OH)", "what_changes": "the proton's relay", "here": "H₂O"}, {"series": "A molecule parts over two of the surface's atoms (the etchant: HCl; the proton's relay: H₂O; the atoms to which its halves are drawn: a cation and OH)", "what_changes": "the surface and its site", "here": "hydroxylated monoclinic HfO₂(-111), with 2.3 terminal OH, 2.3 bridging OH and 2.3 H₂O per nm²; Hf and OH"}], "method": {"slab": "The slab was cut from the bulk crystal, with 3 trilayers, of which the lowest is held. Water was partly split on it, at places that were sought with the learned potential PET-MAD and ranked in r²SCAN+rVV10. Its back has the same ending, which is held too. For this record DFT relaxed all but the 54 held atoms of the slab's 144 (Hf₃₆H₂₄O₈₄), in a periodic cell of 11.87 by 12.09 Å at 114° (1.31 nm²) that is 27.5 Å high.", "dft": "Plane-wave PAW DFT, with a cutoff of 540 eV (around which the plane waves fade out), the Γ point alone, Gaussian smearing of 0.01 eV and a dipole correction. Each gas is one molecule in a box, at the same cutoff. Structures were converged on r²SCAN+rVV10's own forces, to 0.03 eV/Å unless a doubt says otherwise, by our optimiser, in which a learned potential only chooses the next point. Each energy is then a single point with a search for lower electronic states, magnetic ones included. The values in HSE06-D3(BJ), rev-vdW-DF2, RPBE and ωB97M-V are such single points on r²SCAN+rVV10's structures, and not those methods' own minima or saddles. RPBE has no dispersion term, so can put a state that dispersion binds, as it does a large adsorbed molecule, far too high.", "search": "Paths were searched with the potential PET-MAD (PET-MAD-S 1.6, learned from r²SCAN without spin), with D3(BJ) added. From 5 choices of reacting atoms it relaxed 176 poses with the bonds half made, tried to climb from 26 of them to saddles, and drove the bonds from 16 other starts, and found 20 paths, repeats included. The choices were of these sorts: over two bonded atoms; over two atoms that aren't bonded. One of the lowest paths was then tried in DFT. A lower path, or another reaction altogether, may exist. Any barrier between the gas and the path's start wasn't searched for in DFT. Beside those counts, a second search from 40 new starts, with another learned potential, offered DFT two further paths. The lowest product was also sought by a second search, from new starts.", "zero_point_terms": "They are harmonic, from the vibrations of 16 atoms at and around the reacting bonds, with all the others held."}, "known_errors": ["This sort of step hasn't been checked against measurements. Where 17 saddles from the same search were set against experiments, mostly for small molecules on silicon and metals, r²SCAN+rVV10's energy from the gas was off by 0.38 eV on average (70% of their mean size), and too low in 16.", "In a random 44 steps with a whole barrier, a harder search from another seed moved that by a mean 0.04 eV (3%), and lowered no highest saddle by over 0.05 eV, but in two it found only a barrier 0.3 or 0.5 eV (5 or 48%) higher. Of eight with a partial or stray path, it lowered one by 1.05 eV (75% of those barriers' mean). Of 11 with no barrier, it gave a saddle in one. ", "Energies are electronic ones, extrapolated to no smearing, with no zero-point, thermal or entropy terms and no spin–orbit coupling. They hold for this slab and coverage, and the slab's size wasn't varied for this case."], "reacting_bonds": {"mechanism_searched": "The molecule's Cl goes to Hf. Its H goes to OH, which leaves as H₂O. The proton goes by way of H₂O, which takes it and gives up one of its own.", "site_and_mechanism": "over two atoms that aren't bonded", "bonds_to_form": ["Hf115–Cl145", "O147–H146", "O130–H148"], "bonds_to_break": ["Cl145–H146", "O147–H148"], "bonds_free_to_break_or_stay": ["O130–Hf103"]}, "outcome": "No barrier was found along this path. DFT followed it downhill to the reacted state. It starts 0.58 eV below the reactants apart, with the gas's nearest atom 2.3 Å from one of the surface's. The gas can also stay whole, as the adsorbed complex, and the barrier from that is unknown. The step's largest rise is from the path's end to the products apart.", "values": [{"quantity": "barrier from the path's start to its end", "definition": "No saddle was found, in r²SCAN+rVV10. The other methods didn't test that.", "eV": {"r²SCAN+rVV10": 0.0}}, {"quantity": "largest rise", "definition": "Each method's own largest rise from one state to a later one, between the reactants and the products, among the states that it calculated. In r²SCAN+rVV10 it's from the path's end to the products apart.", "eV": {"r²SCAN+rVV10": 1.63, "HSE06-D3(BJ)": 1.51, "RPBE": 0.48, "ωB97M-V": 1.51}, "zero_point_term_to_add_eV": {"r²SCAN+rVV10": -0.21}}, {"quantity": "adsorption energy", "definition": "The energy of the adsorbed complex less that of the reactants apart. It's negative where the gas binds, before it reacts. Only places near the reacting sites were searched.", "eV": {"HSE06-D3(BJ)": -1.33, "rev-vdW-DF2": -1.21, "RPBE": -0.35, "ωB97M-V": -1.31}, "zero_point_term_to_add_eV": {"r²SCAN+rVV10": 0.19}}, {"quantity": "reaction energy", "definition": "The energy of the products apart less that of the reactants apart. It's negative where the step releases energy. The surface after was relaxed from this path's end, and may not be in its lowest form.", "eV": {"r²SCAN+rVV10": -0.42, "HSE06-D3(BJ)": -0.55, "rev-vdW-DF2": -0.37, "RPBE": -0.46, "ωB97M-V": -0.45}, "agreement": "The slab's 4 methods with dispersion agree on the sign, and span 0.18 eV, or 43% of r²SCAN+rVV10's value. RPBE, without dispersion, has the same sign as r²SCAN+rVV10.", "zero_point_term_to_add_eV": {"r²SCAN+rVV10": 0.03}}, {"quantity": "reaction energy before anything leaves", "definition": "The energy of the path's end less that of the reactants apart.", "eV": {"r²SCAN+rVV10": -2.05, "HSE06-D3(BJ)": -2.06, "rev-vdW-DF2": -1.78, "RPBE": -0.95, "ωB97M-V": -1.96}, "agreement": "The slab's 4 methods with dispersion agree on the sign, and span 0.28 eV, or 14% of r²SCAN+rVV10's value. RPBE, without dispersion, has the same sign as r²SCAN+rVV10.", "zero_point_term_to_add_eV": {"r²SCAN+rVV10": 0.25}}, {"quantity": "desorption energy of what leaves", "definition": "The energy of the products apart less that of the path's end. It includes the surface's relaxation afterwards, and no barrier to it was searched for.", "eV": {"r²SCAN+rVV10": 1.63, "HSE06-D3(BJ)": 1.51, "RPBE": 0.48, "ωB97M-V": 1.51}, "zero_point_term_to_add_eV": {"r²SCAN+rVV10": -0.21}}], "notes": ["A separate search over sites and conformers found no product of this equation alone that lies more than 0.05 eV below this path's."], "states": {"about": "All of these are r²SCAN+rVV10's, unless a key names another method. An atom's number is its place in the cell, and a bonded neighbour is any atom within about 1.3 times the sum of the covalent radii, which at a saddle can be a mere contact. Energies count from the surface before the step, with any arriving gas far away. Stiff vibrations are the harmonic ones above 1300 cm⁻¹, of the atoms around the reacting bonds alone. A slab's gap and edges are those of the whole thin slab at its k-points, surface states and underside included, so they aren't the material's own. Where a molecule has no bound empty level, its LUMO is a state of its box. The dipole is the whole cell's, and is positive where its positive end is on top.", "in_order": [{"state": "the surface before the step", "is": "a minimum", "lengths_Å": {"O130–Hf103": 2.09}, "stiff_vibrations_per_cm": [3608, 3829], "bonded_neighbours_Å": {"Hf103": "O109 2.06, O130 2.09, O97 2.11, O108 2.15, O118 2.18, O94 2.18, O85 2.26", "Hf115": "O92 1.98, O109 2.05, O95 2.11, O119 2.15, O125 2.16, O121 2.18", "O130": "H142 0.96, Hf103 2.09"}, "bader_charges_e": {"Hf103": 2.72, "Hf115": 2.72, "O130": -1.27}, "gap_eV": {"r²SCAN+rVV10": 4.85, "HSE06-D3(BJ)": 5.89}, "band_edges_from_the_vacuum_eV": {"r²SCAN+rVV10": {"highest_filled": -6.57, "lowest_empty": -1.72}, "HSE06-D3(BJ)": {"highest_filled": -7.28, "lowest_empty": -1.39}}, "dipole_e_Å": 0.0}, {"state": "the first arriving gas", "is": "a molecule of HCl", "lengths_Å": {"Cl145–H146": 1.28}, "stiff_vibrations_per_cm": [2974], "bonded_neighbours_Å": {"Cl145": "H146 1.28", "H146": "Cl145 1.28"}, "bader_charges_e": {"Cl145": -0.29, "H146": 0.29}, "homo_lumo_gap_eV": {"r²SCAN+rVV10": 7.77, "HSE06-D3(BJ)": 8.29}}, {"state": "the second arriving gas", "is": "a molecule of H₂O", "lengths_Å": {"O147–H148": 0.96}, "stiff_vibrations_per_cm": [1642, 3811, 3913], "bonded_neighbours_Å": {"O147": "H148 0.96, H149 0.96", "H148": "O147 0.96"}, "bader_charges_e": {"O147": -1.13, "H148": 0.57}, "homo_lumo_gap_eV": {"r²SCAN+rVV10": 7.22, "HSE06-D3(BJ)": 7.97}}, {"state": "the adsorbed complex", "is": "a minimum off the path, the lowest that was found with the gas whole, which may lie at another site", "lengths_Å": {"O147–H146": 1.72, "Cl145–H146": 1.32, "O147–H148": 0.98, "O147–Hf116": 2.4, "H149–Hf116": 2.65}, "stiff_vibrations_per_cm": [1649, 2456, 3451, 3507, 3637, 3769], "bonded_neighbours_Å": {"Hf116": "O91 2.02, O110 2.05, O94 2.13, O118 2.14, O124 2.20, O122 2.28, O147 2.40", "Cl145": "H146 1.32", "H146": "Cl145 1.32", "O147": "H149 0.98, H148 0.98, Hf116 2.40", "H148": "O147 0.98", "H149": "O147 0.98"}, "bader_charges_e": {"Hf116": 2.73, "Cl145": -0.42, "H146": 0.41, "O147": -1.24, "H148": 0.63, "H149": 0.64, "sum over the atoms from the gas": 0.02}, "gap_eV": {"r²SCAN+rVV10": 4.86, "HSE06-D3(BJ)": 5.9}, "dipole_e_Å": -0.03, "other_bonds_since_the_reactants": "Hf116–O147 formed"}, {"state": "the path's start", "is": "no minimum, but the point from which DFT's free relaxation began, as the potential's search placed it", "energy_eV": -0.58, "lengths_Å": {"Hf115–Cl145": 5.04, "O147–H146": 1.7, "O130–H148": 2.33, "Cl145–H146": 1.32, "O147–H148": 0.97, "O130–Hf103": 2.12}}, {"state": "the path's end", "is": "a minimum", "energy_eV": -2.05, "lengths_Å": {"Hf115–Cl145": 2.62, "O147–H146": 0.99, "O130–H148": 0.99, "Cl145–H146": 2.02, "O147–H148": 1.64, "O130–Hf103": 2.34}, "stiff_vibrations_per_cm": [1605, 1660, 3133, 3252, 3519, 3722, 3859], "bonded_neighbours_Å": {"Hf103": "O109 2.03, O97 2.09, O108 2.13, O85 2.14, O94 2.17, O118 2.19, O130 2.34", "Hf115": "O92 2.07, O109 2.10, O95 2.16, O119 2.17, O125 2.18, O121 2.19, Cl145 2.62", "O130": "H142 0.98, H148 0.99, Hf103 2.34", "Cl145": "Hf115 2.62", "H146": "O147 0.99", "O147": "H149 0.96, H146 0.99", "H148": "O130 0.99"}, "bader_charges_e": {"Hf103": 2.72, "Hf115": 2.73, "O130": -1.29, "Cl145": -0.74, "H146": 0.62, "O147": -1.22, "H148": 0.66}, "gap_eV": {"r²SCAN+rVV10": 4.85, "HSE06-D3(BJ)": 5.86}, "dipole_e_Å": 0.17}, {"state": "the surface after the step", "is": "a minimum", "lengths_Å": {"Hf115–Cl145": 2.58}, "stiff_vibrations_per_cm": [3866], "bonded_neighbours_Å": {"Hf103": "O109 2.02, O85 2.07, O97 2.10, O118 2.10, O108 2.14, O94 2.16", "Hf115": "O92 2.07, O109 2.12, O119 2.16, O121 2.17, O95 2.19, O125 2.19, Cl145 2.58", "Cl145": "Hf115 2.58"}, "bader_charges_e": {"Hf103": 2.68, "Hf115": 2.73, "Cl145": -0.75}, "gap_eV": {"r²SCAN+rVV10": 4.86, "HSE06-D3(BJ)": 5.88}, "band_edges_from_the_vacuum_eV": {"r²SCAN+rVV10": {"highest_filled": -6.78, "lowest_empty": -1.92}, "HSE06-D3(BJ)": {"highest_filled": -7.48, "lowest_empty": -1.6}}, "dipole_e_Å": -0.17}, {"state": "the first leaving gas", "is": "a molecule of H₂O", "lengths_Å": {"O130–H148": 0.96}, "stiff_vibrations_per_cm": [1642, 3809, 3913], "bonded_neighbours_Å": {"O130": "H148 0.96, H142 0.96", "H148": "O130 0.96"}, "bader_charges_e": {"O130": -1.13, "H148": 0.57}, "homo_lumo_gap_eV": {"r²SCAN+rVV10": 7.22, "HSE06-D3(BJ)": 7.97}}, {"state": "the second leaving gas", "is": "a molecule of H₂O", "lengths_Å": {"O147–H146": 0.96}, "stiff_vibrations_per_cm": [1641, 3811, 3915], "bonded_neighbours_Å": {"H146": "O147 0.96", "O147": "H149 0.96, H146 0.96"}, "bader_charges_e": {"H146": 0.57, "O147": -1.14}, "homo_lumo_gap_eV": {"r²SCAN+rVV10": 7.22, "HSE06-D3(BJ)": 7.97}}]}, "structures": {"about": "Positions in Å of the reacting groups and the atoms that hold them, with the vacuum along +z. The minima and saddles are r²SCAN+rVV10's. The slab is periodic in its plane, so two bonded atoms may be printed a cell apart.", "the path's start": "O85 1.62 5.61 12.59; O92 -0.24 2.67 13.64; O94 3.23 7.22 13.95; O95 -3.03 3.55 13.95; O97 2.44 3.68 14.20; Hf103 1.99 5.65 14.82; O108 0.90 7.50 14.86; O109 0.02 5.10 14.98; Hf115 -1.27 3.50 15.12; O118 4.04 5.31 15.49; O119 -2.23 1.63 15.48; O121 -2.38 5.31 15.64; O125 0.39 2.63 16.20; O130 1.74 5.45 16.92; H142 2.62 5.49 17.31; Cl145 -1.11 2.92 20.12; H146 -0.20 3.88 20.22; O147 1.01 5.07 20.11; H148 1.20 5.16 19.17; H149 1.83 4.73 20.50", "the path's end": "O85 1.62 5.62 12.61; O92 -0.23 2.73 13.68; O94 3.24 7.23 13.92; O95 -3.01 3.57 13.99; O97 2.46 3.69 14.18; Hf103 1.98 5.65 14.72; O108 0.91 7.49 14.86; O109 0.06 5.12 15.14; Hf115 -1.29 3.52 15.28; O118 3.99 5.33 15.52; O119 -2.23 1.57 15.35; O121 -2.38 5.39 15.58; O125 0.46 2.52 16.14; O130 1.99 5.64 17.05; H142 2.96 5.49 17.09; Cl145 -1.90 3.43 17.82; H146 -0.05 3.72 18.56; O147 0.94 3.77 18.59; H148 1.57 4.94 17.62; H149 1.21 3.61 19.50"}, "run_times": ["search for the step's paths with the learned potential PET-MAD and D3(BJ) (149 atoms): 6,616 s on 16 vCPUs (AMD EPYC).", "starts for a second search with the learned potential PET-MAD and D3(BJ) (149 atoms): 638 s on 8 vCPUs (AMD EPYC).", "searches for saddles and their ends with a learned potential, and not DFT (149 atoms): 70 s on one shared H100.", "single points on a second search's paths with the learned potential PET-MAD and D3(BJ) (149 atoms): 379 s on 4 vCPUs (AMD EPYC).", "r²SCAN+rVV10 relaxation, with the learned potential PET-MAD choosing the steps, 14 runs (143 to 149 atoms): 49 to 280 s each on 16 vCPUs (AMD EPYC, Intel Xeon).", "r²SCAN+rVV10 single point, with a search for lower electronic states, 16 runs (143 to 149 atoms): 103 to 290 s each on 16 vCPUs (AMD EPYC, Intel Xeon, Intel Xeon 6975P-C).", "r²SCAN+rVV10 relaxation of a molecule in the DFT code, with the learned potential PET-MAD choosing the steps, 4 runs (2 to 3 atoms): 9 to 15 s each on 8 vCPUs (AMD EPYC).", "r²SCAN+rVV10 single point of a molecule in the DFT code, with a search for lower electronic states, 4 runs (2 to 3 atoms): 13 to 23 s each on 8 vCPUs (AMD EPYC, Intel Xeon).", "r²SCAN+rVV10 search for saddles and their ends in the DFT code, with the learned potential PET-MAD choosing the steps (149 atoms): 229 s on 16 vCPUs (AMD EPYC).", "search for the lowest product with the learned potential PET-MAD and D3(BJ), 2 runs (146 to 149 atoms): 454 to 634 s each on 16 vCPUs (AMD EPYC).", "first guesses at the step's saddles with the learned potential PET-MAD and D3(BJ) (146 atoms): 284 s on 16 vCPUs (Intel Xeon).", "relaxations with a learned potential, and not DFT (143 atoms): 14 s on one shared H100.", "checks of the proposed structures with the learned potential PET-MAD and D3(BJ) (146 atoms): 47 s on 8 vCPUs (Intel Xeon).", "relaxations with the learned potential PET-MAD and D3(BJ) (143 atoms): 71 s on 8 vCPUs (AMD EPYC).", "rev-vdW-DF2 single point of a molecule in the DFT code, with a search for lower electronic states, 4 runs (2 to 3 atoms): 9 to 12 s each on 8 vCPUs (AMD EPYC).", "RPBE single point of a molecule in the DFT code, with a search for lower electronic states, 4 runs (2 to 3 atoms): 6 to 7 s each on 8 vCPUs (AMD EPYC).", "HSE06-D3(BJ) single point of a molecule in the DFT code, with a search for lower electronic states, 4 runs (2 to 3 atoms): 11 to 14 s each on 8 vCPUs (AMD EPYC).", "ωB97M-V single point of a molecule in the DFT code, with a search for lower electronic states, 4 runs (2 to 3 atoms): 30 to 37 s each on 8 vCPUs (AMD EPYC).", "rev-vdW-DF2 single point, with a search for lower electronic states (144 atoms): 79 s on 16 vCPUs (AMD EPYC).", "RPBE single point, with a search for lower electronic states (144 atoms): 61 s on 16 vCPUs (AMD EPYC).", "HSE06-D3(BJ) single point, with a search for lower electronic states (144 atoms): 20 s on one H100.", "ωB97M-V single point, with a search for lower electronic states (144 atoms): 50 s on one H200.", "rev-vdW-DF2 single points on 3 structures in the DFT code, with a search for lower electronic states (149 atoms): 167 s on 16 vCPUs (AMD EPYC).", "RPBE single points on 3 structures in the DFT code, with a search for lower electronic states (149 atoms): 185 s on 16 vCPUs (Intel Xeon).", "HSE06-D3(BJ) single points on 3 structures in the DFT code, with a search for lower electronic states (149 atoms): 54 s on one H200.", "ωB97M-V single points on 3 structures in the DFT code, with a search for lower electronic states (149 atoms): 152 s on one H200.", "r²SCAN+rVV10 force constants by finite differences in the DFT code, 4 runs (143 to 149 atoms): 581 to 1,922 s each on 16 vCPUs (AMD EPYC, Intel Xeon).", "r²SCAN+rVV10 force constants by finite differences in the DFT code, 4 runs (2 to 3 atoms): 27 to 37 s each on 8 vCPUs (AMD EPYC)."]}